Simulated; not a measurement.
{"formula": "HfNiCuIn", "space_group": "F-43m", "property": "surface energy and work function", "of": {"face": "(1 1 1)", "terminations": ["half a plane of In, with Ni at 0.91 Å beneath it as cut", "half a plane of In, with Cu at 0.91 Å beneath it as cut"]}, "method": {"name": "r²SCAN on a slab", "program": "dft", "known_error": "In our r²SCAN tests, work functions were 0.2 eV too low on average and up to 0.7 (37 faces of 16 crystals), and five elements' mean surface energies within 21% of measurement; compounds' are untested."}, "notes": ["The slab has no spin, so any moment that Ni would take up at the face is left out.", "The surface stress is rough: in our test on one face of a metal, it went from 0.8 to 1.9 N/m with the mesh and the thickness.", "The cut leaves half of one plane on each side, and a face that ends in a whole plane can have very different values.", "The cut breaks 17.5 Hf–In (3.14 Å), 17.5 Ni–Cu (3.14 Å), 11.7 Cu–In (2.72 Å), 11.7 Ni–In (2.72 Å), 5.8 Hf–Cu (2.72 Å) and 5.8 Hf–Ni (2.72 Å) bonds per nm², for the two new faces together.", "The slab's two sides differ, so its energy and stress are their means, and any pair of numbers is in the order of the terminations.", "The slab is bare and stoichiometric. A learned potential (PET-OMat) chose its cut and starting positions, from which r²SCAN relaxed it, with its middle held. A reconstruction may have been missed, and no other thickness was tried.", "The values leave out spin–orbit coupling."], "structure": {"cell": {"a": 6.284}, "sites": [["Hf", "4a", 0, 0, 0], ["Ni", "4c", 0.25, 0.25, 0.25], ["Cu", "4d", 0.75, 0.75, 0.75], ["In", "4b", 0.5, 0.5, 0.5]], "relaxed_in": "r²SCAN", "starting_structure": "a calculated one from the Alexandria database", "slab": {"atoms": 32, "thickness_A": 14.5, "surface_cell": {"a": 4.44, "b": 7.7, "gamma": 90.0}}}, "values": {"mean_surface_energy_J_per_m2": 1.87, "work_function_eV": [4.58, 4.58], "mean_tensile_surface_stress_averaged_over_directions_N_per_m": 2.1, "outer_atoms_move_out_from_slab_middle_A": [{"In": -0.06}, {"In": -0.13}]}, "ground_state": {"method": "r²SCAN", "program": "dft", "energy_above_hull_meV_per_atom": 13, "magnetic_order": "none"}, "notes_on_the_results": {"notes": ["Another cut of this face gives 1.87 J/m², as the mean of its two sides."]}, "run_times": {"this_property": ["The learned potential PET-OMat, first guess at the structure, which DFT may not use (4 atoms): 9 s on 4 vCPUs (AMD EPYC).", "The learned potential PET-OMat, screening and relaxations of candidate slabs, 3 runs (at most 112 atoms): from 20 s (1 face) to 72 s (8 faces) on 16 vCPUs, summing to 2.0 min.", "r²SCAN relaxation in a fixed cell, 6 runs (cell with vacuum): from 27 s (16 atoms, 81 k-points, 5 steps) to 2.0 min (28 atoms, 54 k-points, 5 steps) on 16 vCPUs, summing to 6.2 min.", "r²SCAN single point, 8 runs: from 9 s (16 atoms, 169 k-points, cell with vacuum) to 4.2 min (40 atoms, 91 k-points, cell with vacuum) on 16 vCPUs, summing to 11 min.", "r²SCAN single point, 4 runs: from 64 s (4 atoms, 3,042 k-points) to 2.2 min (4 atoms, 3,510 k-points) on 4 vCPUs (Intel Xeon), summing to 6.5 min.", "Together these used 5.5 vCPU-hours.", "These runs were for 6 cuts of its faces together."]}}